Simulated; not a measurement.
{"formula": "Ba5RhAg2", "space_group": "C2/c", "property": "plasma frequency and Fermi velocity", "method": {"name": "r²SCAN", "program": "The DFT code and BoltzTraP2 26.3.1", "known_error": "In our tests on 28 metals, its plasma frequencies missed the measured ones by 13% in the median and were mostly too high, most of all in the magnets Fe and FeSn, at 1.7 and 2.6 times the measured."}, "notes": ["BoltzTraP2 interpolated the bands from 2031 irreducible k-points. The sums over the Fermi surface are at 300 K, without spin–orbit coupling. The plasma frequency is Drude's, unscreened. All electrons are taken to have one mean free path λ, which isn't calculated. Correlations that make electrons heavier are left out."], "values": {"plasma_frequency_eV": 1.45, "rms_fermi_velocity_1e5_m_per_s": 2.1, "resistivity_times_mean_free_path_1e-16_ohm_m2": 52.7, "lowest_plasma_frequency_eV": 1.26, "highest_plasma_frequency_eV": 1.64, "resistivity_times_mean_free_path_along_best_axis_1e-16_ohm_m2": 44.0, "resistivity_times_mean_free_path_along_worst_axis_1e-16_ohm_m2": 65.2}, "structure": {"cell": {"a": 19.472, "b": 7.796, "c": 8.769, "beta": 97.79}, "sites": [["Ba", "4e", 0, 0.0831, 0.25], ["Ba", "8f", 0.1025, 0.3793, 0.9257], ["Ba", "8f", 0.2172, 0.071, 0.303], ["Rh", "4c", 0.25, 0.25, 0], ["Ag", "8f", 0.1015, 0.2025, 0.5709]], "relaxed_in": "r²SCAN", "starting_structure": "a calculated one from the Alexandria database"}, "ground_state": {"method": "r²SCAN", "program": "dft", "energy_above_hull_meV_per_atom": 46, "magnetic_order": "none"}, "notes_on_the_results": {"notes": ["The plasma frequency is 1.64 eV at 2° from [10−1], 1.43 along b and 1.26 at 25° from the normal to the ab plane, with a root mean square of 1.45. On their own k-mesh, these sums have 0.75 states per eV and atom at the Fermi level.", "The resistivity times λ is 44.0 × 10⁻¹⁶ Ω m² at 4° from [10−1], 53.0 along b and 65.2 at 27° from the normal to the ab plane, with a harmonic mean of 52.7."]}, "run_times": {"this_property": ["r²SCAN single point with band energies, 11 runs (16 atoms, 72 k-points): from 30 s (bands at 37 k-points) to 2.1 min (bands at 320 k-points) on 16 vCPUs, summing to 14 min.", "BoltzTraP2, band interpolation and Boltzmann transport, 5 runs (16 atoms): from 2 s (9 bands, 37 irreducible k-points) to 17 s (10 bands, 2,031 irreducible k-points) on 4 vCPUs (Intel Xeon), summing to 28 s.", "Together these used 3.6 vCPU-hours."]}}